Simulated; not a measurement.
{"formula": "Cu3PO4", "space_group": "P-3m1", "property": "Seebeck coefficient against doping and temperature", "of": {"carriers": "electrons"}, "method": {"name": "Boltzmann equation at a constant relaxation time, on HSE06's bands with spin–orbit coupling, as our own script fitted them to its levels and r²SCAN's", "program": "The DFT code and BoltzTraP2 26.3.1", "known_error": "In our tests on 16 doped crystals with gaps under 1 eV in r²SCAN, it missed 66 measured coefficients by 20 μV/K in the median, and nine in ten by under 70."}, "notes": ["BoltzTraP2 interpolated the bands from 157 k-points that symmetry leaves distinct, and misses further points near the edges by about 1 meV.", "Each mass is that of one parabolic band with as many electrons and the same conductivity or Seebeck coefficient.", "While one sign of carrier conducts, the coefficient depends on how the relaxation time changes with energy, and not on its length. The second set of values has scattering in proportion to the density of states, which in doped crystals missed measurements by more, nearly always falling short, and sometimes had the wrong sign.", "The highest power factor is sought among the dopings of 10¹⁷ to 10²¹ per cm³ that give the coefficient the carriers' own sign, and leave the Fermi level within 0.5 eV of the gap.", "Doping only moves the Fermi level in the static crystal's bands, which is crude at 10²¹ per cm³. Phonon drag and polarons are left out, and whether the crystal can be so doped or so heated isn't calculated.", "The remaining notes are on the crystal's structure and ground state.", "r²SCAN binds monovalent Cu in oxides too weakly against divalent Cu and the metal, by about 0.1 eV for each Cu atom in our test against measurement. So it makes Cu₂O unstable against CuO and Cu, though the real one is stable.", "r²SCAN puts Cu's and Ag's filled d levels too high, so such a compound's gap is typically 0.8 to 1.5 eV too narrow, and can close."], "caution": "Some of these results are doubtful; see the notes after them.", "values": {"net_doping_per_cm3": [1e+18, 1e+19, 1e+20, 1e+21], "seebeck_coefficient_microvolt_per_K": {"300 K": [-532, -336, -159, -31], "600 K": [-621, -423, -230, -60], "900 K": [-663, -465, -268, -85]}, "seebeck_coefficient_with_scattering_by_density_of_states_microvolt_per_K": {"300 K": [-463, -270, -113, -26], "600 K": [-576, -379, -196, -51], "900 K": [-632, -435, -243, -72]}, "seebeck_coefficient_by_axis_microvolt_per_K": {"a": {"300 K": [-533, -338, -161, -31], "600 K": [-622, -424, -231, -60], "900 K": [-664, -466, -269, -85]}, "c": {"300 K": [-472, -275, -88, 16], "600 K": [-537, -339, -142, 22], "900 K": [-572, -374, -175, 15]}}, "conductivity_over_relaxation_time_1e18_per_ohm_m_s": {"300 K": [0.036, 0.36, 3.5, 31], "600 K": [0.034, 0.34, 3.4, 30], "900 K": [0.033, 0.33, 3.2, 29]}, "conductivity_over_relaxation_time_by_axis_1e18_per_ohm_m_s": {"a": {"300 K": [0.053, 0.52, 5.2, 46], "600 K": [0.05, 0.5, 5.0, 45], "900 K": [0.049, 0.49, 4.8, 44]}, "c": {"300 K": [0.0031, 0.03, 0.21, 0.26], "600 K": [0.0016, 0.016, 0.13, 0.26], "900 K": [0.001, 0.01, 0.088, 0.24]}}, "fermi_level_above_the_conduction_band_bottom_eV": {"300 K": [-0.09, -0.03, 0.05, 0.27], "600 K": [-0.24, -0.12, 0.01, 0.26], "900 K": [-0.41, -0.23, -0.04, 0.26]}, "conductivity_mass_in_electron_masses": {"300 K": [0.78, 0.78, 0.8, 0.92], "600 K": [0.82, 0.83, 0.84, 0.93], "900 K": [0.86, 0.86, 0.87, 0.96]}, "seebeck_mass_in_electron_masses": {"300 K": [1.3, 1.4, 1.4, 1.0], "600 K": [1.3, 1.3, 1.3, 1.0], "900 K": [1.2, 1.2, 1.2, 0.99]}, "highest_power_factor_over_relaxation_time_1e10_W_per_m_K2_s": {"300 K": 9.1, "600 K": 20, "900 K": 30}, "doping_at_that_power_factor_per_cm3": {"300 K": 1e+20, "600 K": 2e+20, "900 K": 3e+20}, "seebeck_coefficient_at_that_power_factor_microvolt_per_K": {"300 K": -134, "600 K": -159, "900 K": -167}, "gap_of_these_bands_eV": 1.96}, "structure": {"cell": {"a": 6.308, "c": 5.272}, "sites": [["Cu", "6i", 0.1332, 0.8668, 0.2343], ["P", "2d", "1/3", "2/3", 0.8076], ["O", "2d", "1/3", "2/3", 0.0991], ["O", "6i", 0.2018, 0.7982, 0.6999]], "relaxed_in": "r²SCAN", "starting_structure": "a calculated one from the Open Quantum Materials Database"}, "ground_state": {"method": "r²SCAN", "program": "dft", "energy_above_hull_meV_per_atom": 98, "magnetic_order": "none"}, "notes_on_the_results": {"notes": ["The bands are r²SCAN's, corrected by a fit to HSE06's own levels at 40 k-points. Near the edges the fit misses a point that is left out of it by about 3 meV, on average.", "The bands have a gap of 1.96 eV, against a gap of 0.72 eV in r²SCAN with spin–orbit coupling.", "Within 0.3 eV of their bottom, the conduction bands have minima at Γ (one valley).", "The values without an axis are for grains of all orientations side by side. It can conduct under 5% as well along c as it does at best, so the coefficient there is of little use."]}, "run_times": {"this_property": ["r²SCAN+SOC single point with band energies, 7 runs (16 atoms, 150 k-points): from 17 s (bands at 6 k-points) to 35 s (bands at 63 k-points) on 16 vCPUs (AMD EPYC), summing to 2.8 min.", "Gaussian-process model of a hybrid's correction to the bands, 3 runs: 1 to 2 s each on 4 vCPUs (Intel Xeon), summing to 5 s.", "HSE06+SOC single point with band energies, 4 runs (16 atoms, 36 k-points, light settings): from 86 s (bands at 6 k-points) to 94 s (bands at 9 k-points) on 32 vCPUs (AMD EPYC), summing to 6.0 min.", "BoltzTraP2, band interpolation and Boltzmann transport (16 atoms, 8 bands, 157 irreducible k-points): 5 s on 4 vCPUs (Intel Xeon).", "BoltzTraP2, band interpolation and search for valleys (16 atoms, 8 bands, 157 irreducible k-points): 2 s on 4 vCPUs (Intel Xeon).", "Together these used 4.0 vCPU-hours."]}}